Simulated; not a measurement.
{"formula": "PbZrO3", "space_group": "Pm-3m", "property": "spin–orbit splittings at the band edges", "method": {"name": "r²SCAN with spin–orbit coupling", "program": "dft", "known_error": "In our tests on 11 semiconductors with no atom heavier than tellurium, r²SCAN's split-off energies were typically 5% under the measured ones (in Carrier and Wei, arXiv:cond-mat/0403409), while its gaps are usually too narrow, and its spin splittings have had only one test against measurement (Sakano et al., arXiv:1205.3005)."}, "notes": ["The bands, and so the gap, were made self-consistent with spin–orbit coupling, with no atom moved.", "The crystal has an inversion, which with time reversal keeps every level twofold, so no band's spins are split.", "The remaining notes are on the crystal's structure and ground state.", "The gap in r²SCAN is typically 20 to 30% too narrow, by our tests.", "With spin–orbit coupling a gap in r²SCAN is usually too narrow, so it needn't be nearer the real one than the gap without."], "caution": "The crystal's structure or ground state is in some doubt; see the notes after the results.", "values": {"r²SCAN_gap_without_the_coupling_eV": 2.85, "r²SCAN_gap_with_the_coupling_eV": 2.48, "valence_top_at": "M", "conduction_bottom_at": "X", "valence_spin_splitting_meV": 0, "valence_spin_splitting_coefficient_α_eV_Å": 0, "conduction_spin_splitting_meV": 0, "conduction_spin_splitting_coefficient_α_eV_Å": 0}, "structure": {"cell": {"a": 4.16}, "sites": [["Pb", "1a", 0, 0, 0], ["Zr", "1b", 0.5, 0.5, 0.5], ["O", "3c", 0, 0.5, 0.5]], "relaxed_in": "r²SCAN", "starting_structure": "a calculated one from the Materials Project"}, "ground_state": {"method": "r²SCAN", "program": "dft", "energy_above_hull_meV_per_atom": 92, "magnetic_order": "none"}, "notes_on_the_results": {"notes": ["Without the coupling, neither edge is a threefold level that lies clear of the other bands, so no split-off energy is given.", "The remaining notes are on the crystal's structure and ground state.", "Another structure of this formula, a measured one (COD 2003071) in space group Pbam, lies 58 meV per atom below the crystal."]}, "run_times": {"this_property": ["r²SCAN+SOC single point with band energies (5 atoms, 128 k-points, with a search for the band edges): 16 s on 4 vCPUs (AMD EPYC)."]}}